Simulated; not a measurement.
{"step": "cyclo[CH2CH2CH2CHCH]* → cyclo[CH2CH2CHCHCH]* + H*", "face": "CsCl-type RuSi(110)", "about": "Part of a network of reactions for the thermal atomic layer deposition of RuSi on itself. The slab was cut from the crystal at rev-vdW-DF2's lattice (a = 2.931 Å), and is 6.3 Å thick, with its lowest 50% of atoms held and Ru and Si outermost. In rev-vdW-DF2 it had the lowest surface energy of 8 endings of 5 low-index faces that aren't polar, each in its smallest cell, at chemical potentials midway between those of the film's equilibria with its two neighbouring solids. In rev-vdW-DF2's tests of this slab with Cl, CO and an adatom, a finer k-mesh than the energies' moved an energy of adsorption by up to 0.03 eV (1.5%), a wider cell (where the site was the same) by 0.02 eV (1.1%), and more held layers by 0.04 eV (2.2%), where the percentages are of those energies' mean size. The film is taken to be this form of the crystal, though it may grow in another, or be amorphous.", "method": "Plane-wave PAW DFT in our DFT code. rev-vdW-DF2 made the structures and vibrations, from starts that learned potentials proposed, and r²SCAN+rVV10, optB88-vdW and RPBE are single points on those structures. optB88-vdW is close kin to rev-vdW-DF2, so their agreement shows little, and RPBE has no dispersion, so it binds large fragments too weakly. A star marks what is adsorbed. Each fragment is alone in its cell on a clean face, where a film that grows is crowded and rough. Energies are electronic, with no zero-point energy unless they say so. The slab is Ru32Si32, with its lowest 32 atoms held, in a cell of 0.97 nm² by 25 Å, with a dipole correction. Its k-mesh is 2×2 shifted for structures and 3×3 for energies, which are extrapolated from a Gaussian smearing of 0.2 eV. Each energy had a search for lower electronic states. rev-vdW-DF2's also tested for a magnet, and the other methods have spin only where it found one. Wavenumbers are with the slab held still, so by the reduced mass the stretch of a bond to one of its atoms is too low, by up to about half where that atom is much the lighter. Reactants and products are each at their lowest found, and apart, from runs that aren't among those timed here. Free molecules and solids were relaxed in rev-vdW-DF2 too, in cells and meshes of their own, and each method has one cutoff for them and the slab. Atoms count as bonded within 1.22 times the sum of their covalent radii plus 0.1 Å, and hollows of different stacking aren't told apart.", "search": "The learned potential PET-MAD began 18 scans and 40 guesses with the bonds half made, and refined the lowest, which it also tried at 24 other places. Another learned potential climbed from 32 copies of the lowest tops. DFT tried 3 of the lowest paths, and a lower one may exist. Moves between sites and conformers are taken to be faster than the step. One calculator jumped between all these structures, which is the likely cause of any warning on its trajectory's energy.", "known_errors": ["Against 15 barriers of small molecules on Ru, Rh, Ir and NiAl, derived from measurements (three are those of functionals that match molecular beams, one of them RPBE), the mean absolute error was 0.41 eV (46% of the mean size) in rev-vdW-DF2, 0.50 (55%) in r²SCAN+rVV10, 0.35 (39%) in optB88-vdW and 0.16 (18%) in RPBE. On average rev-vdW-DF2 put the 7 from the gas 0.56 eV (77%) too low, the 5 splittings on the surface 0.29 eV (31%) too low and the 3 recombinations 0.28 eV (22%) too high. In rev-vdW-DF2, 29 differences between them of over 0.2 eV (0.87 on average) were 58% off, and 86% had the right sign. So rev-vdW-DF2 missed our pass mark (0.2 eV and 25%, with differences under 50% off and 85% right in sign). RPBE met it. Trends between faces are barely tested. No measured case had a halogen, a precursor or a large ligand, or was on Mo or a silicide.", "A random 162 steps were searched again on PET-MAD alone, about three times as hard and from another seed. In rev-vdW-DF2 its top was over 0.1 eV lower (about 14% of a typical barrier) in 24, and that much higher in 11. Only 10 of the lower ones were converged saddles that lead to the products, and those were at most 0.5 eV lower.", "As a test of the program alone, VASP made r²SCAN+rVV10 single points on the same structures for 1099 steps of smaller fragments without spin. Its barriers differed from our DFT code's by a mean 0.004 eV (0.6% of their mean size), and by at most 0.03."], "outcome": "The top is a saddle that was converged on DFT's forces, with a negative curvature along its mode. DFT relaxations from its two sides gave the structures before and after it. Those could stop at 0.05 eV/Å, so either may be a shelf and no true minimum.", "top_above_the_reactants_eV": {"rev-vdW-DF2": 0.95, "r²SCAN+rVV10": 1.01, "optB88-vdW": 1.05, "RPBE": 1.1, "range": "0.15 eV, 15% of their mean size (0.10 eV without RPBE)"}, "top_above_the_free_molecule_eV": {"rev-vdW-DF2": -0.11, "r²SCAN+rVV10": -0.16, "optB88-vdW": 0.03, "RPBE": 1.23, "range": "1.39 eV, 363% of their mean size (0.19 eV without RPBE)", "signs": "differ, but only by RPBE's"}, "reaction_energy_eV": {"rev-vdW-DF2": 0.4, "r²SCAN+rVV10": 0.46, "optB88-vdW": 0.46, "RPBE": 0.58, "range": "0.18 eV, 38% of their mean size (0.06 eV without RPBE)", "signs": "agree"}, "rates": {"about": "By transition-state theory, at kT/h over the highest in free energy of the top and the two sides, with no tunnelling, diffusion or count of equivalent paths. Where two fragments meet, a constant is per site, and is to be multiplied by both coverages. The adsorbate's atoms vibrate harmonically on a rigid slab, with imaginary modes and those under 50 cm⁻¹ raised to that, which understates the entropy of what is loosely bound.", "°C": [200, 300, 400], "forward": {"rev-vdW-DF2_zero_point_change_to_the_top_eV": -0.14, "rev-vdW-DF2_prefactor_over_the_top_at_300_°C_per_s": "4.8e+12", "log10_rate_constant_per_s": {"rev-vdW-DF2": [3.9, 5.5, 6.7], "r²SCAN+rVV10": [3.3, 5.0, 6.2], "optB88-vdW": [2.9, 4.6, 5.9], "RPBE": [2.3, 4.2, 5.5], "range": [1.6, 1.3, 1.2], "range_without_RPBE": [1.0, 0.9, 0.8]}}, "backward": {"rev-vdW-DF2_zero_point_change_to_the_top_eV": 0.0, "rev-vdW-DF2_prefactor_over_the_top_at_300_°C_per_s": "5.1e+12", "log10_rate_constant_per_s": {"rev-vdW-DF2": [6.8, 7.8, 8.6], "r²SCAN+rVV10": [6.7, 7.8, 8.5], "optB88-vdW": [6.3, 7.5, 8.3], "RPBE": [7.1, 8.1, 8.8], "range": [0.8, 0.6, 0.5], "range_without_RPBE": [0.5, 0.3, 0.3]}}, "from_the_gas": {"about": "Of an ideal gas that is trapped at every collision, and then either leaves or takes this step, on 15 sites a nm².", "collisions_per_site_and_s_at_10_Pa": [9800.0, 8900.0, 8200.0], "log10_chance_per_collision": {"rev-vdW-DF2": [-3.1, -3.3, -3.4], "r²SCAN+rVV10": [-2.5, -2.9, -3.1], "optB88-vdW": [-4.6, -4.6, -4.5], "RPBE": [-17.3, -15.1, -13.5], "range": [14.8, 12.2, 10.4], "range_without_RPBE": [2.1, 1.7, 1.4]}}}, "in_rev-vdW-DF2": {"apart": {"cyclo[CH2CH2CH2CHCH]*": "C to 1 Ru (×2)", "cyclo[CH2CH2CHCHCH]*": "C to 1 Ru (×3)", "H*": "H to 1 Ru"}, "along_the_path": {"before": {"eV_against_the_top_on_the_structures_mesh": -0.91, "parting_C5–H7_Å": 1.1, "bonded": "C to 1 Ru (×2)"}, "top": {"eV_against_the_top_on_the_structures_mesh": 0.0, "parting_C5–H7_Å": 1.67, "bonded": "C to 1 Ru (×3); H to 1 Ru"}, "after": {"eV_against_the_top_on_the_structures_mesh": -0.25, "parting_C5–H7_Å": 2.59, "bonded": "C to 1 Ru (×3); H to 2 Ru and 1 Si"}}, "at_the_top": {"bonds_to_the_slab_Å": {"C1–Ru(s)": [2.3], "C3–Ru(s)": [2.31], "C5–Ru(s)": [2.33], "H7–Ru(s)": [1.64]}, "own_bonds_Å": {"C1–C3": 1.41, "C3–C5": 1.49, "C5–C8": 1.55, "C1–C11": 1.52, "C8–C11": 1.55}, "bader_charge_e": -0.21, "bader_charges_e": {"C1": -0.11, "C3": -0.12, "C5": -0.11, "C8": 0.02, "C11": 0.03}, "work_function_eV": {"clean": 5.14, "with_it": 4.22}, "d_band_centre_of_the_bonded_atoms_when_clean_eV": -1.33, "largest_move_of_a_slab_atom_Å": 0.21, "wavenumbers_cm-1": "709i 91 95 121 195 206 300 355 442 558 693 731 771 817 867 893 920 954 976 1026 1053 1079 1142 1206 1213 1246 1261 1309 1381 1426 1438 1915 2897 2926 2938 2964 3018 3039 3080", "structure_Å": "C1 0.00 0.00 2.32; H2 0.34 1.00 2.58; C3 -1.37 -0.27 2.09; H4 -2.16 0.47 2.24; C5 -1.68 -1.72 2.28; H6 -2.63 -1.88 2.81; H7 -1.86 -3.11 1.37; C8 -0.44 -2.30 3.00; H9 -0.09 -3.25 2.57; H10 -0.72 -2.51 4.05; C11 0.66 -1.21 2.95; H12 0.99 -0.93 3.97; H13 1.57 -1.55 2.43; Ru(s) -0.36 0.12 0.04; Ru(s) -2.14 -2.19 0.05"}}, "notes": ["In RPBE the reactant lies above the free molecule at this structure, so that method's rates here mean little.", "No barrier was sought between the gas and its adsorbed state."], "run_times": ["a search for a fragment's poses with the learned potential PET-MAD (77 atoms): 442 s on 16 vCPUs (AMD EPYC).", "a search for a step's saddles with the learned potential PET-MAD (77 atoms): 561 s on 16 vCPUs (AMD EPYC).", "rev-vdW-DF2 search for a saddle and its ends in our DFT code, with the learned potential PET-MAD choosing the steps (77 atoms): 582 s on 16 vCPUs (AMD EPYC).", "rev-vdW-DF2 relaxation of a slab in our DFT code (64 atoms): 22 s on 16 vCPUs (AMD EPYC).", "rev-vdW-DF2 single point on a slab in our DFT code, with a search for lower electronic states, 3 runs (64 to 77 atoms): 13 to 244 s each on 16 vCPUs (AMD EPYC, Intel Xeon).", "r²SCAN+rVV10 single point on a slab in our DFT code, with a search for lower electronic states, 2 runs (64 to 77 atoms): 77 to 79 s each on 16 vCPUs (AMD EPYC).", "optB88-vdW single point on a slab in our DFT code, with a search for lower electronic states, 2 runs (64 to 77 atoms): 22 to 54 s each on 16 vCPUs (AMD EPYC, Intel Xeon).", "RPBE single point on a slab in our DFT code, with a search for lower electronic states, 2 runs (64 to 77 atoms): 19 to 80 s each on 16 vCPUs (AMD EPYC, Intel Xeon).", "searches for saddles and their ends with a learned potential, and not DFT (77 atoms): 10 s on one shared H100.", "rev-vdW-DF2 force constants of an adsorbate by finite differences in our DFT code, 3 runs (77 atoms): 255 to 724 s each on 16 vCPUs (AMD EPYC, Intel Xeon)."]}